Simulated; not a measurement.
{"formula": "MnB2O4", "space_group": "P2_1/c", "property": "altermagnetism and spin splitting", "method": {"name": "r²SCAN+U (U = 1.7 eV on Mn)", "program": "dft", "known_error": "Its classing of a given order agreed with a second analysis for all 137 antiferromagnets in our tests, and r²SCAN overstated the largest splitting by 40% in the one metal that we set against photoemission (Yang et al., arXiv:2405.12575)."}, "notes": ["A mean splitting is over a k-mesh with points where symmetry allows no splitting, which in our tests made it typically 5% too low, and can hide most of a small one.", "The remaining notes are on the crystal's structure and ground state.", "In our tests on oxides of divalent Mn or Ni, the gap in r²SCAN with a U was mostly too narrow, by up to 1.8 eV.", "r²SCAN+U can choose the wrong magnetic order, or give one to a crystal that really has none."], "structure": {"cell": {"a": 7.121, "b": 7.468, "c": 8.79, "beta": 94.13}, "sites": [["Mn", "4e", 0.0003, 0.2141, 0.3754], ["Mn", "4e", 0.4705, 0.7425, 0.6426], ["B", "4e", 0.1824, 0.0679, 0.1378], ["B", "4e", 0.2055, 0.5637, 0.3684], ["B", "4e", 0.302, 0.1005, 0.6199], ["B", "4e", 0.3119, 0.5977, 0.8838], ["O", "4e", 0.0097, 0.5044, 0.3289], ["O", "4e", 0.1685, 0.2481, 0.5813], ["O", "4e", 0.2217, 0.7481, 0.3067], ["O", "4e", 0.2315, 0.559, 0.0316], ["O", "4e", 0.2603, 0.5587, 0.5309], ["O", "4e", 0.297, 0.0618, 0.2858], ["O", "4e", 0.3226, 0.0575, 0.7835], ["O", "4e", 0.4891, 0.1568, 0.5791]], "relaxed_in": "r²SCAN+U (U = 1.7 eV on Mn)", "starting_structure": "a calculated one from the Materials Project"}, "values": {"is_altermagnet": true, "largest_spin_moment_within_a_sphere_μB": 4.22, "wave_type": "d", "mean_splitting_in_the_top_1_eV_of_filled_states_eV": 0.013, "mean_splitting_in_the_bottom_1_eV_of_empty_states_eV": 0.009, "largest_splitting_in_those_filled_states_eV": 0.114, "is_clearly_below_other_sorts_of_order": true, "best_other_order_less_best_altermagnet_meV_per_magnetic_atom": 0.6}, "ground_state": {"method": "r²SCAN+U", "program": "dft", "energy_above_hull_meV_per_atom": 20, "magnetic_order": "antiferromagnetic"}, "notes_on_the_results": {"notes": ["In the calculated order, spins are parallel out to 3.88 Å, and opposed in all of the Mn2–Mn2 pairs at 4.19 Å and in all of the Mn1–Mn1 pairs at 4.34 Å. An element's sites are numbered as they come in the structure. The real crystal's pattern can be another.", "It is an altermagnet, of d-wave type. No translation or inversion takes one spin's atoms to the other's, but a twofold screw rotation does. So the two spins' bands are split, with a sign that changes across two surfaces through Γ. Of the orders that were searched, the best that isn't an altermagnet lies 0.6 meV per Mn higher. That compares the best order of each sort on the structure and k-points of the search's rougher runs, and so leaves out what each gains by relaxing. An order that alternates from cell to cell is no altermagnet. For each of the 7 distinct ways to double the cell, the one that is most like this order was also run, with no atom moved from this order's own relaxed structure. The lowest of those, which alternates across the (100) planes, lies 0.8 meV per Mn higher. The energy that is given for the best other order counts the lowest of the doubled cells too.", "The splittings leave out spin–orbit coupling, and are between each band and the same band of the other spin at its k-point. The largest splitting found in the top 1 eV of the filled states is 0.11 eV, between −0.93 and −0.82 eV from the valence top, at a point near k = (0.2, 0.25, −0.2). Bands are paired in order of energy, which understates a splitting where they cross. Here k is in the reciprocal axes of the conventional cell."]}, "run_times": {"this_property": ["r²SCAN+U single point, 8 runs (spin-polarised): from 67 s (56 atoms, 64 k-points) to 3.3 min (112 atoms, 32 k-points) on 16 vCPUs (AMD EPYC), summing to 16 min."]}}